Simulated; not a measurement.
{"formula": "SrY3Zn4", "space_group": "P4/mmm", "property": "electric field gradients and quadrupole couplings", "method": {"name": "r²SCAN", "program": "dft", "known_error": "In our tests on 74 crystals, 83 quadrupole couplings of various elements lay typically 10% from the measured ones, and within 25% four times in five, though small ones can be far off."}, "notes": ["The gradients are for atoms at rest. Vzz is the tensor's principal value of largest size. A coupling is the size of eQVzz/h, for the isotope's tabulated quadrupole moment Q (Stone, IAEA, INDC(NDS)-0833, 2021). A site's number counts its element's sites in the structure's order."], "caution": "Some of these results are doubtful; see the notes after them.", "structure": {"cell": {"a": 5.15, "c": 7.23}, "sites": [["Sr", "1a", 0, 0, 0], ["Y", "1b", 0, 0, 0.5], ["Y", "1c", 0.5, 0.5, 0], ["Y", "1d", 0.5, 0.5, 0.5], ["Zn", "4i", 0, 0.5, 0.2718]], "relaxed_in": "r²SCAN", "starting_structure": "a calculated one from the Alexandria database"}, "values": {"sites": {"Sr": {"Vzz_1e21_V_per_m2": -0.2, "asymmetry": 0.0, "isotope": "87Sr", "quadrupole_coupling_size_MHz": 1.45, "highest_NQR_line_MHz": 0.242}, "Y1": {"Vzz_1e21_V_per_m2": 5.63, "asymmetry": 0.0}, "Y2": {"Vzz_1e21_V_per_m2": -3.67, "asymmetry": 0.0}, "Y3": {"Vzz_1e21_V_per_m2": 1.82, "asymmetry": 0.0}, "Zn": {"Vzz_1e21_V_per_m2": 1.26, "asymmetry": 0.56, "Vzz_axis": "at right angles to c", "isotope": "67Zn", "quadrupole_coupling_size_MHz": 3.72, "highest_NQR_line_MHz": 1.06}}}, "ground_state": {"method": "r²SCAN", "program": "dft", "energy_above_hull_meV_per_atom": 68, "magnetic_order": "none"}, "notes_on_the_results": {"notes": ["At Sr, Y1, Y2 and Y3, a coarser mesh of k-points may change the gradient by up to a quarter, or by 0.04 × 10²¹ V/m² where it is small."]}, "run_times": {"this_property": ["r²SCAN single point with electric field gradients (8 atoms, 1,936 k-points): 12 s on 16 vCPUs (AMD EPYC).", "r²SCAN single point with electric field gradients (8 atoms, 972 k-points): 21 s on 4 vCPUs (AMD EPYC).", "Together these used 4.6 vCPU-minutes."]}}